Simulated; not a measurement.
{"formula": "Ag2SnF8", "space_group": "C2/m", "property": "Bader charges", "method": {"name": "r²SCAN, with Bader's analysis of the density", "program": "our DFT code", "known_error": "In our tests on over 100 crystals, our DFT code's and VASP's mean charges of an element differed by 0.01 e in the median, and by about 0.3 e at most, in perchlorates, where our DFT code's match a calculation with all the electrons."}, "notes": ["Sites are numbered by element in the order of the structure's list, and are given only where an element's atoms differ by 0.05 e or more.", "A Bader charge is not an oxidation state: in a salt it's usually smaller, and in an alloy it also counts how the atoms share the space.", "Our own script averages the atoms' charges, and gives any maximum of the density on a bond between two like atoms of a non-metal or metalloid to those atoms.", "The values leave out spin–orbit coupling.", "The remaining notes are on the crystal's structure and ground state.", "r²SCAN can choose the wrong magnetic order, or give one to a crystal that really has none."], "caution": "The crystal's structure or ground state is in some doubt; see the notes after the results.", "structure": {"cell": {"a": 9.144, "b": 7.233, "c": 4.759, "beta": 101.72}, "sites": [["Ag", "4i", 0.359, 0, 0.7135], ["Sn", "2a", 0, 0, 0], ["F", "4i", 0.1289, 0, 0.7099], ["F", "4i", 0.4163, 0, 0.2379], ["F", "8j", 0.1312, 0.1904, 0.2151]], "relaxed_in": "r²SCAN", "starting_structure": "a calculated one from the Alexandria database"}, "values": {"mean_charges_e": {"Ag": 1.32, "Sn": 2.85, "F": -0.69}, "charges_of_unlike_sites_e": {"F1": -0.7, "F2": -0.61, "F3": -0.72}, "mean_basin_volumes_Å3": {"Ag": 15.3, "Sn": 9.3, "F": 14.3}}, "ground_state": {"method": "r²SCAN", "program": "our DFT code", "energy_above_hull_meV_per_atom": 33, "magnetic_order": "antiferromagnetic"}, "notes_on_the_results": {"notes": ["The remaining notes are on the crystal's structure and ground state.", "In rougher runs, whose k-points may differ, another magnetic order has nearly the lowest one's energy, and a gap in r²SCAN that is about 0.3 eV narrower.", "Without a U, the gap in r²SCAN of a compound with moments on an open d shell can be several times too narrow."]}, "run_times": {"this_property": ["Our DFT code, r²SCAN single point with Bader charges (22 atoms, 128 k-points, spin-polarised): 34 s on 16 vCPUs (AMD EPYC)."]}}